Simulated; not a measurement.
{"formula": "MgCr2O4", "space_group": "Fd-3m", "property": "orbital make-up of the electronic states", "method": {"name": "r²SCAN+U (U = 1 eV on Cr), with Löwdin's projections of the states", "program": "our DFT code", "known_error": "In our tests on eleven compounds of Cr to Ni, VASP's U, which acts on other orbitals than our DFT code's, gave the d states 1 to 9 points more of the valence edge, in one made the lowest empty state another band's, and moved the d states' centre up by up to 0.4 eV and the anion's p down by up to 0.6 in the five where those were compared, while another choice of orbitals often changes a share by 10 to 60% of itself."}, "notes": ["Our DFT code projects the states on free atoms' orbitals, made orthogonal by Löwdin's method, and our own script averages over energy, so counts and shares are approximate.", "A shell's centre is the mean energy of the middle 80% of its filled states, over all its element's atoms, and its marks are the means around their 10% and 90% points. Its count includes its share of the bonds, so a formally empty shell has one too.", "What a shell has below the lowest energy that is counted, as in the 2s bands of N, O and F, is left out, so its count can be short.", "Energies are from the valence-band top, and states are counted down to −12 eV. A shell may have gaps between its marks, so its centre is a mean and needn't be a level. Weight in a distant band can pull a mark far out, and the centre too.", "The U lowers the filled states of the shell that it acts on and raises the empty ones, so these figures depend on its size.", "The shares of the highest filled and the lowest empty state are means over any states that are degenerate with them. Those within 0.3 eV can differ, since a flatter band nearby can outweigh that state.", "The rest of the states lies in shells that aren't named, such as most elements' outer s, or in no orbital, as between the atoms. Most metals' empty p shells aren't projected on, so their neighbours' counts and shares take in part of that weight.", "The remaining notes are on the crystal's structure and ground state.", "In our tests on oxides, the gap in r²SCAN with a U missed measured ones by 0.5 eV on average, and was about as often too wide as too narrow.", "r²SCAN+U can choose the wrong magnetic order, or give one to a crystal that really has none."], "caution": "The crystal's structure or ground state is in some doubt; see the notes after the results.", "values": {"filled_shells": {"Cr 3d": {"electrons_per_atom": 4.1, "centre_eV": -2.19, "lower_mark_eV": -5.3, "upper_mark_eV": -0.3}, "O 2p": {"electrons_per_atom": 5.1, "centre_eV": -3.62, "lower_mark_eV": -5.4, "upper_mark_eV": -1.5}}, "shares_within_0.3_eV_of_the_valence_band_top_percent": {"Cr 3d": 67, "O 2p": 30, "the rest": 4}, "shares_within_0.3_eV_of_the_conduction_band_bottom_percent": {"Cr 3d": 72, "O 2p": 14, "the rest": 14}, "shares_of_the_highest_filled_state_percent": {"Cr 3d": 63, "O 2p": 34, "the rest": 3}, "shares_of_the_lowest_empty_state_percent": {"Cr 3d": 71, "O 2p": 11, "the rest": 19}}, "structure": {"origin_choice": 2, "cell": {"a": 8.346}, "sites": [["Mg", "8a", 0.125, 0.125, 0.125], ["Cr", "16d", 0.5, 0.5, 0.5], ["O", "32e", 0.261, 0.261, 0.261]], "relaxed_in": "r²SCAN+U (U = 1 eV on Cr)", "starting_structure": "a measured one from the Crystallography Open Database"}, "ground_state": {"method": "r²SCAN+U", "program": "our DFT code", "energy_above_hull_meV_per_atom": 0, "magnetic_order": "antiferromagnetic"}, "notes_on_the_results": {"notes": ["The remaining notes are on the crystal's structure and ground state.", "In its magnetic order, a distortion strains the crystal by up to 0.3% and shifts atoms by up to 0.01 Å, which is averaged out in the structure that is given."]}, "run_times": {"this_property": ["Our DFT code, r²SCAN+U single point with density of states (28 atoms, 75 k-points, 700-point k-mesh for the density of states, spin-polarised): 2.7 min on 16 vCPUs (Intel Xeon)."]}}